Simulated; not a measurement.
{"formula": "Pr2Co12P7", "space_group": "P-6", "property": "magnetic ground state among collinear orders", "method": {"name": "r²SCAN", "program": "our DFT code", "known_error": "On metals of V to Ni other than oxides and halides in our tests, it told rightly whether a magnet has a net moment or is an antiferromagnet in 82 of 96, made strong magnets' net moments 14% too large on average, and gave moments to 13 of 22 that have no magnetic order. Its competing phases and elements may have used any of our builds. Put on one zero, their energies agreed within 0.13 meV per atom in nine of ten, but about one magnetic run in fifty ended in another state."}, "notes": ["The moments are spins alone, and a site's is that within a sphere whose radius is about 0.4 of its atom's shortest bond.", "A label such as Co1 counts that element's sites, in the structure's order.", "The polarisation is averaged over about 0.1 eV.", "Moments that are too large can reverse the polarisation's sign, as they do in iron.", "Pr is calculated as trivalent, with its 4f electrons held in the core, so their moment and levels are left out. Its PAW file is pslibrary's, regenerated with an added f projector that was set by agreement with VASP.", "r²SCAN puts the magnetic metals Cr, Fe and Co too low in energy beside many of their compounds, so one that has been made can seem unstable, most of all where that element is among its competing phases.", "In our tests r²SCAN made most magnetic metals' net moments too large, a few by over half. A weak moment can be several times too large, and even a large one may not be real."], "caution": "Some of these results are doubtful; see the notes after them.", "structure": {"cell": {"a": 9, "c": 3.699}, "sites": [["Pr", "1a", 0, 0, 0], ["Pr", "1d", "1/3", "2/3", 0.5], ["Co", "3j", 0.0908, 0.3916, 0], ["Co", "3j", 0.3961, 0.2137, 0], ["Co", "3k", 0.0476, 0.7611, 0.5], ["Co", "3k", 0.5519, 0.1266, 0.5], ["P", "1e", "2/3", "1/3", 0], ["P", "3j", 0.0733, 0.6372, 0], ["P", "3k", 0.2697, 0.0417, 0.5]], "relaxed_in": "r²SCAN", "starting_structure": "a calculated one from the Materials Project"}, "values": {"magnetic_order_without_4f_moments": "ferromagnetic", "kind_of_order_is_decided_in_this_method": true, "net_moment_without_4f_moments_μB_per_formula_unit": 9.42, "magnetisation_without_4f_moments_T": 0.42, "site_moments_without_4f_moments_μB": {"Co1": 0.92, "Co2": 0.61, "Co3": 0.49, "Co4": 1.45, "P1": -0.03}, "spin_polarisation_at_fermi_level_percent_without_4f_moments": 75, "list_of_orders": [{"order": "parallel spins", "energy_meV_per_magnetic_atom": 0}, {"order": "spins opposed in none of the Co1–Co2 pairs at 2.43 Å, none of the Co2–Co3 pairs at 2.60 Å, none of the Co3–Co4 pairs at 2.62 Å, none of the Co2–Co4 pairs at 2.66 Å and 2/3 of the Co1–Co3 pairs at 2.71 Å", "energy_meV_per_magnetic_atom": 12.0}, {"order": "spins opposed in none of the Co1–Co2 pairs at 2.43 Å, none of the Co2–Co3 pairs at 2.60 Å, half of the Co3–Co4 pairs at 2.62 Å, 1/3 of the Co2–Co4 pairs at 2.66 Å and none of the Co1–Co3 pairs at 2.71 Å (0.2 to 1.5 μB on only 11/12 of the Co)", "energy_meV_per_magnetic_atom": 33}, {"order": "spins opposed in all of the Co1–Co2 pairs at 2.43 Å and half of the Co2–Co4 pairs at 2.66 Å (0.2 to 1.4 μB on only 3/4 of the Co)", "energy_meV_per_magnetic_atom": 73}]}, "ground_state": {"method": "r²SCAN", "program": "our DFT code", "energy_above_hull_meV_per_atom": 12}, "notes_on_the_results": {"notes": ["By their coarse meshes of k-points, the list's energies can be several meV off.", "This is the lowest state found from 20 collinear starts. The list's distances and energies, per magnetic atom, are from rougher runs with fewer k-points, on the structure relaxed from parallel spins. With the two compared states relaxed and with the full k-points, the best other state lies 11.1 meV per magnetic atom higher. The list leaves out further states, from +38 up. The atoms that count as magnetic here are 3/4 of the Co."]}}